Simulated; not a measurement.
{"formula": "CrF4", "space_group": "P4_2/mnm", "property": "orbital make-up of the electronic states", "method": {"name": "r²SCAN+U+rVV10 (U = 1 eV on Cr), with Löwdin's projections of the states", "program": "our DFT code", "known_error": "In our tests on eleven compounds of Cr to Ni, VASP's U, which acts on other orbitals than our DFT code's, gave the d states 1 to 9 points more of the valence edge, in one made the lowest empty state another band's, and moved the d states' centre up by up to 0.4 eV and the anion's p down by up to 0.6 in the five where those were compared, while another choice of orbitals often changes a share by 10 to 60% of itself."}, "notes": ["Our DFT code projects the states on free atoms' orbitals, made orthogonal by Löwdin's method, and our own script averages over energy, so counts and shares are approximate.", "A shell's centre is the mean energy of the middle 80% of its filled states, over all its element's atoms, and its marks are the means around their 10% and 90% points. Its count includes its share of the bonds, so a formally empty shell has one too.", "What a shell has below the lowest energy that is counted, as in the 2s bands of N, O and F, is left out, so its count can be short.", "Energies are from the valence-band top, and states are counted down to −12 eV. A shell may have gaps between its marks, so its centre is a mean and needn't be a level. Weight in a distant band can pull a mark far out, and the centre too.", "The U lowers the filled states of the shell that it acts on and raises the empty ones, so these figures depend on its size.", "The shares of the highest filled and the lowest empty state are means over any states that are degenerate with them. Those within 0.3 eV can differ, since a flatter band nearby can outweigh that state.", "The rest of the states lies in shells that aren't named, such as most elements' outer s, or in no orbital, as between the atoms. Most metals' empty p shells aren't projected on, so their neighbours' counts and shares take in part of that weight.", "The remaining notes are on the crystal's structure and ground state.", "A real form can lie above another if it is made at high pressure or temperature. DFT can also misrank two forms, as r²SCAN puts rutile above anatase, and hcp Co above bcc.", "In our tests on five chlorides and bromides, the gap in r²SCAN with a U was up to 1.5 eV too narrow. We have tested no fluoride, whose gap may be several eV too narrow.", "r²SCAN+U+rVV10 can choose the wrong magnetic order, or give one to a crystal that really has none."], "caution": "The crystal's structure or ground state is in some doubt; see the notes after the results.", "values": {"filled_shells": {"Cr 3d": {"electrons_per_atom": 3.7, "centre_eV": -3.39, "lower_mark_eV": -5.5, "upper_mark_eV": -0.1}, "F 2p": {"electrons_per_atom": 5.5, "centre_eV": -3.37, "lower_mark_eV": -5.4, "upper_mark_eV": -1.8}}, "shares_within_0.3_eV_of_the_valence_band_top_percent": {"Cr 3d": 53, "F 2p": 44, "the rest": 3}, "shares_within_0.3_eV_of_the_conduction_band_bottom_percent": {"Cr 3d": 66, "F 2p": 31, "the rest": 4}, "shares_of_the_highest_filled_state_percent": {"Cr 3d": 51, "F 2p": 46, "the rest": 3}, "shares_of_the_lowest_empty_state_percent": {"Cr 3d": 66, "F 2p": 30, "the rest": 4}}, "structure": {"cell": {"a": 7.936, "c": 3.78}, "sites": [["Cr", "4f", 0.1388, 0.1388, 0], ["F", "4g", 0.1029, 0.8971, 0], ["F", "4g", 0.3695, 0.6305, 0], ["F", "8i", 0.1122, 0.3511, 0]], "relaxed_in": "r²SCAN+U+rVV10 (U = 1 eV on Cr)", "starting_structure": "a calculated one from the Materials Project"}, "ground_state": {"method": "r²SCAN+U+rVV10", "program": "our DFT code", "energy_above_hull_meV_per_atom": 10, "magnetic_order": "antiferromagnetic"}, "notes_on_the_results": {"notes": ["The remaining notes are on the crystal's structure and ground state.", "The crystal lies 10 meV per atom above another structure of this formula, a measured one (COD 1535142) in space group C2/c.", "The electrons with a U may settle in several states, and this is the lowest that a search found in this cell."]}, "run_times": {"this_property": ["Our DFT code, r²SCAN+U+rVV10 single point with density of states (40 atoms, 4×4×4 k-mesh, 392-point k-mesh for the density of states, spin-polarised): 2.1 min on 16 vCPUs (AMD EPYC)."]}}